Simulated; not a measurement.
{"formula": "BaRu2As2", "space_group": "I4/mmm", "property": "electric field gradients and quadrupole couplings", "method": {"name": "r²SCAN", "program": "dft", "known_error": "In our tests on 74 crystals, 83 quadrupole couplings of various elements lay typically 10% from the measured ones, and within 25% four times in five, though small ones can be far off."}, "notes": ["The gradients are for atoms at rest. Vzz is the tensor's principal value of largest size. A coupling is the size of eQVzz/h, for the isotope's tabulated quadrupole moment Q (Stone, IAEA, INDC(NDS)-0833, 2021)."], "caution": "Some of these results are doubtful; see the notes after them.", "structure": {"cell": {"a": 4.163, "c": 12.394}, "sites": [["Ba", "2a", 0, 0, 0], ["Ru", "4d", 0, 0.5, 0.25], ["As", "4e", 0, 0, 0.349]], "relaxed_in": "r²SCAN", "starting_structure": "a calculated one from the Materials Project"}, "values": {"sites": {"Ba": {"Vzz_1e21_V_per_m2": -11.8, "asymmetry": 0.0, "isotope": "137Ba", "quadrupole_coupling_size_MHz": 67.3, "highest_NQR_line_MHz": 33.7}, "Ru": {"Vzz_1e21_V_per_m2": 4.39, "asymmetry": 0.0, "isotope": "101Ru", "quadrupole_coupling_size_MHz": 48.9, "highest_NQR_line_MHz": 14.7}, "As": {"Vzz_1e21_V_per_m2": -1.92, "asymmetry": 0.0, "Vzz_axis": "along c", "isotope": "75As", "quadrupole_coupling_size_MHz": 14.4, "highest_NQR_line_MHz": 7.21}}}, "ground_state": {"method": "r²SCAN", "program": "dft", "energy_above_hull_meV_per_atom": 0, "magnetic_order": "none"}, "notes_on_the_results": {"notes": ["By Löwdin's projections, As's p orbital along the axis of Vzz holds 1.21 electrons, and the two across it 1.16 each on average. These counts move charge from anions to cations, so they compare only between sites with like neighbours, and to about 0.03 electron. So small an imbalance says little about the gradient.", "At Ba and Ru, a coarser mesh of k-points may change the gradient by up to a quarter, or by 0.04 × 10²¹ V/m² where it is small."]}, "run_times": {"this_property": ["r²SCAN single point with electric field gradients, 2 runs (5 atoms): 15 s (1,728 k-points) and 21 s (4,000 k-points) on 4 vCPUs.", "r²SCAN single point (5 atoms, 800 k-points): 17 s on 4 vCPUs (AMD EPYC).", "Together these used 3.5 vCPU-minutes."]}}